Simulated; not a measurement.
{"formula": "BiCuOSe", "space_group": "P4/nmm", "property": "relaxed structure and ground state", "method": {"name": "vdW-DF-cx", "program": "VASP 6.6.1", "in_general": "The crystal is relaxed with density functional theory in VASP, a plane-wave PAW code, using vdW-DF-cx, a nonlocal van der Waals functional, with spin. DFT starts from a learned potential's guess (PET-MAD or PET-OMat) where that lies near the starting structure, and from the starting structure too where the guess goes far. A few collinear magnetic orders are tried wherever a moment survives, and the relaxation keeps the starting symmetry unless such an order lowers it. All this is at 0 K, for perfectly ordered crystals, without zero-point energy, spin–orbit coupling or a Hubbard U. VASP gives the energies, forces and stresses, and our own optimiser moves the atoms and the cell, with the stress corrected for the finite cutoff.", "caveats": ["Spin–orbit coupling, which is left out, may narrow or close this gap. In our tests on 266 insulators with bismuth, pooled over methods from PBE and r²SCAN to hybrids and G₀W₀, it took 0.45 eV off the gap in the median, and up to 1.7."]}, "values": {"volume_Å3_per_atom": 17.04, "density_g_per_cm3": 8.95, "formation_energy_eV_per_atom": -0.708, "band_gap_eV": 0.32, "least_direct_gap_eV": 0.43, "magnetic_order": "none"}, "structure": {"origin_choice": 2, "cell": {"a": 3.912, "c": 8.909}, "sites": [["Bi", "2c", 0.25, 0.25, 0.358], ["Cu", "2a", 0.75, 0.25, 0], ["O", "2b", 0.75, 0.25, 0.5], ["Se", "2c", 0.25, 0.25, 0.8246]], "relaxed_in": "vdW-DF-cx", "starting_structure": "a calculated one from the Materials Project", "before_relaxation": {"space_group": "P4/nmm", "origin_choice": 2, "cell": {"a": 3.95, "c": 9.068}, "sites": [["Bi", "2c", 0.25, 0.25, 0.3602], ["Cu", "2a", 0.75, 0.25, 0], ["O", "2b", 0.75, 0.25, 0.5], ["Se", "2c", 0.25, 0.25, 0.8272]]}}, "notes_on_the_results": {"notes": ["Relaxed BiCuOSe: space group P4/nmm, 8 atoms in the primitive cell, 17.04 Å³ per atom, 8.95 g/cm³", "Neighbours: Bi has 4 O at 2.33 Å and 4 Se at 3.21 Å. Cu has 4 Se at 2.50 Å and 4 Cu at 2.77 Å [CuSe₄ tetrahedron, angles 103 to 113°]. O has 4 Bi at 2.33 Å. Se has 4 Cu at 2.50 Å and 4 Bi at 3.21 Å. The shortest Bi–Cu distance is 3.74 Å and Bi–Bi 3.75 Å.", "Formation energy: −0.708 eV per atom, from rhombohedral Bi (space group R-3m), fcc Cu (space group Fm-3m), O₂ molecules and trigonal Se (space group P3_121).", "Magnetism: no moments survive from a start with parallel spins.", "Band gap (vdW-DF-cx): 0.32 eV, indirect, from a point near k = (0.19, 0.17, 0.04) to Z. The least direct gap is 0.43 eV, at Z. Spin–orbit coupling, which is left out, may narrow or close this gap. In our tests on 266 insulators with bismuth, pooled over methods from PBE and r²SCAN to hybrids and G₀W₀, it took 0.45 eV off the gap in the median, and up to 1.7. Here k is in the reciprocal axes of the conventional cell."]}, "run_times": {"this_calculation": ["VASP, vdW-DF-cx single point, 2 runs (8 atoms): 27 s (32 k-points, spin-polarised, light settings) and 65 s (144 k-points) on 16 vCPUs (AMD EPYC).", "The learned potential PET-OMat, finite-difference Hessian to precondition DFT's relaxation, 2 runs (8 atoms): 7 to 9 s each on 4 vCPUs (Intel Xeon).", "VASP, vdW-DF-cx relaxation, 2 runs (8 atoms): 1.9 min (72 k-points, 4 steps) and 2.9 min (144 k-points, 3 steps) on 16 vCPUs (AMD EPYC).", "VASP, vdW-DF-cx single point with band energies (8 atoms, 144 k-points, bands at 129 k-points): 89 s on 16 vCPUs (Intel Xeon).", "Together these used 2.1 vCPU-hours."]}}